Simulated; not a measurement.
{"formula": "Zr2Pd2Al", "space_group": "C2/c", "property": "plasma frequency and Fermi velocity", "method": {"name": "r²SCAN", "program": "The DFT code and BoltzTraP2 26.3.1", "known_error": "In our tests on 28 metals, its plasma frequencies missed the measured ones by 13% in the median and were mostly too high, most of all in the magnets Fe and FeSn, at 1.7 and 2.6 times the measured."}, "notes": ["BoltzTraP2 interpolated the bands from 2341 irreducible k-points. The sums over the Fermi surface are at 300 K, without spin–orbit coupling. The plasma frequency is Drude's, unscreened. All electrons are taken to have one mean free path λ, which isn't calculated. Correlations that make electrons heavier are left out."], "values": {"plasma_frequency_eV": 2.36, "rms_fermi_velocity_1e5_m_per_s": 2.23, "resistivity_times_mean_free_path_1e-16_ohm_m2": 21.5, "lowest_plasma_frequency_eV": 2.14, "highest_plasma_frequency_eV": 2.48, "resistivity_times_mean_free_path_along_best_axis_1e-16_ohm_m2": 19.1, "resistivity_times_mean_free_path_along_worst_axis_1e-16_ohm_m2": 26.7}, "structure": {"cell": {"a": 9.335, "b": 5.774, "c": 7.047, "beta": 107.85}, "sites": [["Zr", "8f", 0.1624, 0.1138, 0.1519], ["Pd", "8f", 0.1177, 0.3721, 0.4724], ["Al", "4e", 0, 0.7171, 0.25]], "relaxed_in": "r²SCAN", "starting_structure": "a calculated one from the Alexandria database"}, "ground_state": {"method": "r²SCAN", "program": "dft", "energy_above_hull_meV_per_atom": 51, "magnetic_order": "none"}, "notes_on_the_results": {"notes": ["The plasma frequency is 2.48 eV at 18° from c, 2.46 along b and 2.14 at 18° from the normal to the bc plane, with a root mean square of 2.36. On their own k-mesh, these sums have 0.78 states per eV and atom at the Fermi level.", "The resistivity times λ is 19.1 × 10⁻¹⁶ Ω m² at 10° from c, 20.2 along b and 26.7 at 10° from the normal to the bc plane, with a harmonic mean of 21.5."]}, "run_times": {"this_property": ["r²SCAN single point with band energies, 8 runs (10 atoms, 245 k-points): from 10 s (bands at 111 k-points) to 29 s (bands at 1,170 k-points) on 16 vCPUs (AMD EPYC), summing to 2.6 min.", "BoltzTraP2, band interpolation and Boltzmann transport, 4 runs (10 atoms): from 6 s (7 bands, 111 irreducible k-points) to 49 s (8 bands, 2,341 irreducible k-points) on 4 vCPUs (AMD EPYC), summing to 72 s.", "Together these used 46 vCPU-minutes."]}}